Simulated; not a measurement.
{"formula": "Sc2S3", "space_group": "Pnma", "property": "phonon spectrum", "method": {"name": "harmonic phonons by finite displacements in r²SCAN", "program": "The DFT code for the forces and phonopy 4.13 for the interpolation, with our own scripts for the force constants and sums", "known_error": "In our tests of r²SCAN on insulators without moments, the highest optical frequency at Γ, without any longitudinal shift, was typically 1.3% from the measured one (91 crystals) and the entropy at 298 K 1.2% (62), with nine in ten within about 6 and 4%, but one soft polar mode was 30% too low."}, "notes": ["The force constants are from frozen waves at 8 distinct wavevectors, on a superlattice that is at least 12 Å across.", "The LO–TO splitting is from Born charges and ε∞ found by perturbation theory with r²SCAN.", "The optical frequencies at Γ are without the shift of the longitudinal modes.", "The sums over the modes are given whether or not the crystal survives to each temperature, and leave out anharmonicity and thermal expansion.", "An instability between the calculated wavevectors could be missed, as could a weak one to a uniform strain.", "The Debye temperature is that of a Debye spectrum with the same mean frequency, and can lie far from the usual one, which rests on the sound waves.", "The dispersion's lines are in the reciprocal axes of the conventional cell, and run from Γ up to the wave that doubles the primitive cell. A point with * is interpolated, which is least sure for the lowest branches, and can make a real mode imaginary. At ζ = 0 the longitudinal modes have their shift for that direction.", "Wavevectors q are in the reciprocal axes of the conventional cell.", "The remaining notes are on the crystal's structure and ground state.", "The gap in r²SCAN is typically 20 to 30% too narrow, by our tests."], "caution": "The crystal's structure or ground state is in some doubt; see the notes after the results.", "structure": {"cell": {"a": 6.731, "b": 9.556, "c": 6.188}, "sites": [["Sc", "4a", 0, 0, 0], ["Sc", "4c", 0.102, 0.25, 0.4535], ["S", "4c", 0.4383, 0.25, 0.6613], ["S", "8d", 0.182, 0.5839, 0.6751]], "relaxed_in": "r²SCAN", "starting_structure": "a calculated one from the Materials Project"}, "values": {"has_imaginary_modes": false, "highest_frequency_cm-1": 439, "optical_frequencies_at_gamma_cm-1": [50, 85, 98, 112, 113, 118, 122, 122, 125, 131, 137, 148, 152, 158, 165, 167, 174, 175, 178, 179, 183, 187, 194, 197, 201, 205, 216, 217, 223, 224, 229, 239, 242, 248, 251, 260, 265, 266, 285, 288, 289, 292, 298, 300, 301, 304, 304, 319, 330, 334, 334, 343, 353, 357, 366, 370, 373], "highest_longitudinal_frequency_at_gamma_cm-1": 439, "frequencies_at_zone_boundary_cm-1": {"q = (1/2, 0, 1/2)": [47, 47, 97, 97, 103, 103, 109, 109, 117, 117, 125, 125, 137, 137, 138, 138, 154, 154, 172, 172, 175, 175, 175, 175, 179, 179, 209, 209, 222, 222, 228, 228, 238, 238, 244, 244, 261, 261, 264, 264, 266, 266, 270, 270, 285, 285, 298, 298, 305, 305, 339, 339, 349, 349, 353, 353, 362, 362, 374, 374], "q = (1/2, 0, 0)": [49, 49, 89, 89, 90, 90, 112, 112, 129, 129, 134, 134, 135, 135, 149, 149, 167, 167, 167, 167, 171, 171, 191, 191, 197, 197, 207, 207, 211, 211, 235, 235, 237, 237, 243, 243, 248, 248, 254, 254, 266, 266, 278, 278, 283, 283, 287, 287, 311, 311, 320, 320, 337, 337, 348, 348, 377, 377, 419, 419], "q = (0, 1/2, 0)": [53, 53, 61, 61, 73, 73, 114, 114, 120, 120, 134, 134, 145, 145, 150, 150, 154, 154, 166, 166, 173, 173, 181, 181, 192, 192, 203, 203, 206, 206, 212, 212, 242, 242, 246, 246, 251, 251, 263, 263, 283, 283, 286, 286, 300, 300, 301, 301, 320, 320, 323, 323, 342, 342, 359, 359, 360, 360, 372, 372], "q = (0, 0, 1/2)": [54, 54, 89, 89, 95, 95, 103, 103, 114, 114, 128, 128, 148, 148, 149, 149, 160, 160, 165, 165, 175, 175, 191, 191, 200, 200, 211, 211, 218, 218, 228, 228, 232, 232, 240, 240, 249, 249, 252, 252, 265, 265, 267, 267, 282, 282, 284, 284, 309, 309, 331, 331, 337, 337, 346, 346, 384, 384, 406, 406], "q = (1/2, 1/2, 0)": [64, 64, 64, 64, 110, 110, 110, 110, 131, 131, 131, 131, 145, 145, 145, 145, 171, 171, 171, 171, 187, 187, 187, 187, 196, 196, 196, 196, 223, 223, 223, 223, 236, 236, 236, 236, 254, 254, 254, 254, 263, 263, 263, 263, 291, 291, 291, 291, 315, 315, 315, 315, 343, 343, 343, 343, 399, 399, 399, 399], "q = (0, 1/2, 1/2)": [79, 79, 90, 90, 105, 105, 107, 107, 110, 110, 113, 113, 143, 143, 152, 152, 166, 166, 168, 168, 184, 184, 187, 187, 192, 192, 202, 202, 213, 213, 234, 234, 235, 235, 245, 245, 251, 251, 254, 254, 261, 261, 272, 272, 276, 276, 289, 289, 308, 308, 326, 326, 341, 341, 344, 344, 391, 391, 398, 398], "q = (1/2, 1/2, 1/2)": [91, 91, 91, 91, 105, 105, 105, 105, 126, 126, 126, 126, 138, 138, 138, 138, 147, 147, 147, 147, 178, 178, 178, 178, 199, 199, 199, 199, 230, 230, 230, 230, 238, 238, 238, 238, 257, 257, 257, 257, 266, 266, 266, 266, 289, 289, 289, 289, 326, 326, 326, 326, 352, 352, 352, 352, 369, 369, 369, 369]}, "dispersion_cm-1": {"(ζ, 0, 0)": {"ζ = 0": [0, 0, 0, 50, 85, 98, 112, 113, 118, 122, 122, 125, 131, 137, 148, 153, 158, 165, 167, 175, 175, 179, 183, 187, 187, 194, 197, 201, 205, 216, 217, 224, 229, 233, 239, 248, 251, 260, 265, 266, 274, 285, 288, 289, 292, 298, 300, 304, 304, 306, 319, 330, 334, 343, 353, 355, 366, 370, 373, 439], "ζ = 1/4*": [45, 50, 52, 67, 96, 103, 110, 112, 119, 120, 124, 136, 138, 140, 148, 151, 158, 162, 163, 164, 164, 178, 180, 182, 199, 200, 201, 209, 214, 219, 222, 227, 233, 236, 238, 245, 257, 257, 260, 264, 268, 272, 274, 286, 289, 292, 294, 302, 307, 308, 322, 323, 324, 347, 351, 353, 362, 377, 397, 433], "ζ = 1/2": [49, 49, 89, 89, 90, 90, 112, 112, 129, 129, 134, 134, 135, 135, 149, 149, 167, 167, 167, 167, 171, 171, 191, 191, 197, 197, 207, 207, 211, 211, 235, 235, 237, 237, 243, 243, 248, 248, 254, 254, 266, 266, 278, 278, 283, 283, 287, 287, 311, 311, 320, 320, 337, 337, 348, 348, 377, 377, 419, 419]}, "(0, ζ, 0)": {"ζ = 0": [0, 0, 0, 50, 85, 107, 112, 113, 118, 122, 123, 125, 131, 137, 148, 152, 158, 167, 174, 175, 178, 179, 181, 183, 187, 194, 197, 201, 205, 216, 217, 223, 224, 239, 242, 247, 248, 251, 265, 266, 283, 285, 288, 289, 298, 300, 301, 304, 304, 319, 330, 334, 334, 340, 353, 357, 366, 366, 370, 373], "ζ = 1/4*": [27, 32, 47, 62, 77, 92, 99, 111, 124, 127, 128, 135, 140, 143, 144, 150, 159, 160, 161, 172, 174, 175, 187, 188, 188, 190, 201, 202, 202, 210, 215, 216, 236, 242, 245, 245, 250, 252, 260, 267, 277, 287, 288, 294, 295, 300, 300, 302, 311, 320, 328, 329, 339, 341, 355, 357, 364, 364, 371, 373], "ζ = 1/2": [53, 53, 61, 61, 73, 73, 114, 114, 120, 120, 134, 134, 145, 145, 150, 150, 154, 154, 166, 166, 173, 173, 181, 181, 192, 192, 203, 203, 206, 206, 212, 212, 242, 242, 246, 246, 251, 251, 263, 263, 283, 283, 286, 286, 300, 300, 301, 301, 320, 320, 323, 323, 342, 342, 359, 359, 360, 360, 372, 372]}, "(0, 0, ζ)": {"ζ = 0": [0, 0, 0, 50, 85, 98, 112, 113, 118, 122, 122, 125, 133, 137, 152, 153, 158, 165, 167, 174, 175, 178, 183, 187, 194, 197, 201, 205, 210, 217, 222, 223, 224, 229, 239, 242, 248, 251, 260, 265, 266, 285, 289, 292, 297, 298, 301, 304, 304, 319, 327, 333, 334, 334, 343, 353, 357, 370, 373, 424], "ζ = 1/4*": [37, 54, 54, 77, 83, 98, 100, 112, 120, 121, 123, 126, 132, 138, 148, 155, 162, 162, 165, 169, 171, 179, 186, 190, 196, 199, 212, 212, 212, 218, 219, 223, 232, 232, 239, 241, 248, 251, 252, 259, 270, 271, 277, 280, 284, 290, 294, 300, 307, 314, 328, 329, 336, 339, 341, 345, 374, 377, 388, 419], "ζ = 1/2": [54, 54, 89, 89, 95, 95, 103, 103, 114, 114, 128, 128, 148, 148, 149, 149, 160, 160, 165, 165, 175, 175, 191, 191, 200, 200, 211, 211, 218, 218, 228, 228, 232, 232, 240, 240, 249, 249, 252, 252, 265, 265, 267, 267, 282, 282, 284, 284, 309, 309, 331, 331, 337, 337, 346, 346, 384, 384, 406, 406]}}, "density_of_states": {"bin_width_cm-1": 25, "percent_of_modes": [0, 1, 3, 4, 8, 10, 8, 9, 7, 10, 11, 8, 5, 7, 3, 4, 1, 0]}, "mean_frequency_cm-1": 221, "mean_frequency_by_element_cm-1": {"Sc": 199, "S": 235}, "debye_temperature_of_the_mean_frequency_K": 423, "widest_gap_cm-1": 0, "zero_point_energy_meV_per_atom": 41.0, "vibrational_free_energy_meV_per_atom": {"50 K": 41, "100 K": 38, "200 K": 25, "298 K": 1, "600 K": -112, "1000 K": -321}, "vibrational_entropy_J_per_K_mol_atoms": {"50 K": 1.8, "100 K": 7.3, "200 K": 18.7, "298 K": 27.2, "600 K": 43.7, "1000 K": 56.2}, "isochoric_heat_capacity_J_per_K_mol_atoms": {"50 K": 4.3, "100 K": 12.2, "200 K": 20.0, "298 K": 22.5, "600 K": 24.3, "1000 K": 24.7}, "isochoric_specific_heat_at_298_K_J_per_g_K": 0.603, "mean_on_site_force_constant_N_per_m": {"Sc": 125, "S": 119}, "rms_displacement_along_one_axis_at_298_K_Å": {"Sc": 0.095, "S": 0.095}, "rms_displacement_along_one_axis_at_0_K_Å": {"Sc": 0.049, "S": 0.053}, "rms_displacement_by_axis_at_298_K_Å": {"Sc": {"a": 0.082, "b": 0.107, "c": 0.095}, "S": {"a": 0.086, "b": 0.107, "c": 0.093}}}, "measured": ["Measured on Sc2S3 (Fddd): standard entropy 29.5 cal/(mol K), or 24.7 J/(K·mol of atoms) (298 K).", "Measured on Sc2S3 (Fddd): standard entropy 29.5 cal/(mol K) (298 K)."], "ground_state": {"method": "r²SCAN", "program": "dft", "energy_above_hull_meV_per_atom": 93, "magnetic_order": "none"}, "notes_on_the_results": {"notes": ["The zone's boundary is listed only where a wave doubles the cell. The softest mode there has 52% of its kinetic energy on S and 48% on Sc, and moves the atoms mostly along b.", "The spectrum has no gap wider than 6 cm⁻¹.", "The remaining notes are on the crystal's structure and ground state.", "The crystal lies 93 meV per atom above another structure of this formula, one from the Materials Project in space group Fddd."]}, "run_times": {"this_property": ["r²SCAN single point (20 atoms, 64 k-points): 30 s on 4 vCPUs (Intel Xeon).", "r²SCAN single point, 80 runs: from 15 s (20 atoms, 64 k-points) to 98 s (40 atoms, 32 k-points) on 16 vCPUs (Intel Xeon), summing to 52 min.", "r²SCAN DFPT permittivity and Born charges with their ground state (20 atoms, 36 k-points, further k-points of its own for the field's response): 65 s on 16 vCPUs (Intel Xeon).", "phonopy, phonon spectrum and thermal properties from given force constants (20 atoms): 3 s on 4 vCPUs (AMD EPYC).", "phonopy, phonon density of states from given force constants (20 atoms): 2 s on 4 vCPUs (AMD EPYC).", "phonopy, phonon dispersion from given force constants (20 atoms): 1 s on 4 vCPUs (AMD EPYC).", "Together these used 14 vCPU-hours."]}}